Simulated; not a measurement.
{"formula": "Zn", "space_group": "P6_3/mmc", "property": "the phonon spectrum, its stability, and the vibrational entropy and zero-point energy", "method": {"name": "harmonic phonons, starting from the crystal as relaxed in r²SCAN", "program": "dft", "settings": {"functional": "r2SCAN"}, "run_in": "r²SCAN", "by_quantity": ["standard entropy: r²SCAN, harmonic, at 298 K", "heat capacity: r²SCAN, harmonic, at constant volume, at 298 K", "highest phonon at Γ without LO–TO splitting: r²SCAN, harmonic"], "in_general": "Force constants come from frozen waves, after relaxing the crystal again if the functional is another, and the LO–TO splitting from Born charges. Anharmonicity is left out, so a structure that heat keeps stable can have imaginary modes. Soft modes depend strongly on the cell, and therefore on the functional. Nine in ten simple crystals' entropies lie within 6% of measured ones (76 tests; CRC Handbook; Robie and Hemingway, 1995). The DFT code gives the forces and Born charges. Our own scripts find the force constants and frequencies at the calculated wavevectors. phonopy interpolates between them, and the scripts sum over its modes."}, "notes": ["Harmonic phonons with r²SCAN, by frozen waves at 8 distinct wavevectors, interpolated by phonopy from a superlattice that is at least 9 Å across. The electrons are smeared by 0.15 eV, which weakens any anomaly that comes from the Fermi surface.", "Dispersion: every mode's frequency in cm⁻¹ along three lines from Γ, in the reciprocal axes of the conventional cell, up to the wave that doubles the primitive cell. A point with * is interpolated. On a superlattice under 10 Å across, a low mode with * can be off by half or more, as one was in HfVGe."], "values": {"has_no_imaginary_phonon_by_r²SCAN": true, "lowest_optical_phonon_at_Γ_(negative_if_imaginary)_by_r²SCAN_in_cm⁻¹": 80, "highest_phonon_at_Γ_without_the_LO_shift_by_r²SCAN_in_cm⁻¹": 151, "lowest_phonon_among_the_waves_that_double_the_cell_(negative_if_imaginary)_by_r²SCAN_in_cm⁻¹": 64, "most_imaginary_phonon_(negative_or_0_if_there_is_none)_by_r²SCAN_in_cm⁻¹": 0, "top_of_the_phonon_spectrum_by_r²SCAN_in_cm⁻¹": 223, "mean_phonon_frequency_by_r²SCAN_in_cm⁻¹": 125, "ratio_of_the_lowest_phonon_gap's_upper_edge_to_its_lower_(1_if_there_is_no_gap)_by_r²SCAN": 1, "zero-point_energy_by_r²SCAN_in_meV_per_atom": 23.2, "vibrational_entropy_at_298_K_by_r²SCAN_in_J/(K·mol_of_atoms)": 40.4, "harmonic_heat_capacity_at_298_K_by_r²SCAN_in_J/(K·mol_of_atoms)": 24.1}, "structure": {"cell": {"a": 2.623, "c": 4.812}, "sites": [["Zn", "2c", "1/3", "2/3", 0.25]], "relaxed_in": "r²SCAN", "starting_structure": "a measured one from the Crystallography Open Database"}, "notes_on_the_results": {"notes": ["Stability: no mode is imaginary at the wavevectors that were calculated, and the interpolation finds none between them, though it can miss a weak instability to a uniform strain.", "At Γ the optical modes are at 80 (×2) and 151 cm⁻¹. The whole spectrum's top is 223 cm⁻¹.", "On the zone's boundary, where a wave doubles the cell, the lowest mode at each point is 64 cm⁻¹ at A, 68 cm⁻¹ at M and 76 cm⁻¹ at L. The softest moves the atoms mostly perpendicular to c.", "The spectrum has no gap wider than 6 cm⁻¹.", "The mean frequency is 125 cm⁻¹. At 298 K the root-mean-square displacement along one axis, averaged over all directions, is 0.118 Å. On a superlattice under 10 Å across they may be off by 5% or more, since it has few of the long waves on which they rest.", "The zero-point energy is 23.2 meV per atom, and the vibrational free energy, with it, is −45 meV per atom at 298 K, −201 at 600 K and −468 at 1000 K. At 298 K the entropy is 40.4 and the heat capacity at constant volume 24.1 J/(K·mol of atoms), which is 97% of 3R. These leave out anharmonicity, thermal expansion and the electrons' part.", "Along (ζ, 0, 0), ζ = 0: 0 (×3), 80 (×2), 151; ζ = 1/8*: 27, 51, 86, 86, 107, 143; ζ = 1/4: 50, 90, 104, 122, 154, 161; ζ = 3/8*: 64, 98, 114, 122, 195, 206; ζ = 1/2: 68, 86, 123, 129, 211, 223.", "Along (ζ, ζ, 0), ζ = 0: as above; ζ = 1/6*: 52, 100, 112, 113, 170, 172; ζ = 1/4: 49, 71, 133, 147, 194, 201; ζ = 1/3*: 39 (×2), 164, 177 (×2), 194; ζ = 1/2: 68, 86, 123, 129, 211, 223.", "Along (0, 0, ζ), ζ = 0: as above; ζ = 1/8*: 19 (×2), 25, 79 (×2), 147; ζ = 1/4*: 37 (×2), 49, 77 (×2), 136; ζ = 3/8*: 52 (×2), 72 (×2), 74, 119; ζ = 1/2: 64 (×4), 98 (×2)."]}, "run_times": {"this_calculation": ["r²SCAN single point (2 atoms, 10,752 k-points): 7 s on 4 vCPUs (Intel Xeon).", "r²SCAN single point, 9 runs: from 11 s (2 atoms, 10,752 k-points) to 96 s (8 atoms, 2,688 k-points) on 16 vCPUs, summing to 8.0 min.", "phonopy, phonon spectrum and thermal properties from given force constants (2 atoms): 1 s on 4 vCPUs (Intel Xeon).", "phonopy, phonon dispersion from given force constants (2 atoms): 1 s on 4 vCPUs (Intel Xeon).", "Together these used 2.2 vCPU-hours."]}}